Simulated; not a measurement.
{"material": "amorphous Hf₅₁Zr₂₄La₁₈Y₇ oxide", "family": "amorphous high-κ oxides", "design": {"base": "Hf", "second": "Y", "second_percent": 7, "third": "Zr", "third_percent": 24, "fourth": "La", "fourth_percent": 18, "nitrogen": 0}, "nominal_atomic_percent": {"Hf": 17.74, "La": 6.26, "O": 65.22, "Y": 2.43, "Zr": 8.35}, "method": "The learned potential PET-MAD-S 1.6 cooled 6 melts of about 100 atoms (starting temperature 4400 to 4500 K) at 97 to 99 K/ps, with its pressure corrected to DFT's, to 45% of their starting temperature, and then to 300 K in a few ps. r²SCAN+rVV10 then relaxed each glass's atoms and volume at 0 K. Springs kept the hot anions from pairing. So fast a quench leaves more disorder than a real glass has, and the composition may really crystallise or unmix. VASP then calculated the cells in r²SCAN+rVV10 at one k-point, without spin. A cell counts as relaxed if no force is over 0.15 eV/Å. A learned potential proposes how the ions follow a strain or a field, and directions in which it slides are pinned. That can leave one cell's modulus a fifth too high. The moduli are Voigt's averages, an upper bound. Neighbours are counted within 1.32 times the cation's usual distance to its three nearest anions, and their means are over the cations. The mean bond length averages each kind of bond's median. The formation energy is from the elements' crystals and molecules, whose runs had their own cutoff and k-meshes, with no correction. The electrons' responses are plain r²SCAN's. The spectrum is of independent electrons on a finer mesh, with the empty bands raised by HSE06's shift. Tauc's line is fitted where α is 30,000 to 200,000 per cm, and no gap is given where it ends well below the cells' lowest transitions. The index is at 633 nm, from ε∞ in a finite field, with that spectrum's dispersion.", "check_against_measurements": {"summary": "Against measurements on dense films and bulk glasses of oxides and oxynitrides, this method's mean error, and its root-mean-square error in a change, were: density 1% low and 5% (45 cases); Young's modulus 18% low and 21% (29 cases); index 1% high and 3% (34 cases); dielectric constant κ 3% low and 37% (76 cases); Tauc gap 13% low and 23% (31 cases, and 1 with no value). Over amorphous materials of all sorts, they were 1% high and 2% for 50 bond lengths, and 1% high and 13% for 53 coordination numbers. No formation energy or thermal conductivity was compared.", "properties": {"density": {"bar": "met", "least_change_taken_as_resolved": "12%"}, "Young's modulus": {"bar": "missed, with an error in a change of 21% (23% among films), against a bar of 11% and 64% for predicting no change", "least_change_taken_as_resolved": "26%"}, "refractive index": {"bar": "missed, with an error in a change of 4.1% among films, against a bar of 3.5% and 19% for predicting no change", "least_change_taken_as_resolved": "7%"}, "dielectric constant κ": {"bar": "missed, with an error in a change of 37% (45% among films), against a bar of 15% and 90% for predicting no change", "least_change_taken_as_resolved": "57%"}, "Tauc gap": {"bar": "missed, with an error in a change of 23%, against a bar of 9% and 39% for predicting no change", "least_change_taken_as_resolved": "26%"}, "mean bond length": {"bar": "missed, with an error in a change of 2.7% among films, against a bar of 2% and 22% for predicting no change", "least_change_taken_as_resolved": "4%"}, "mean coordination number": {"bar": "missed, with an error in a change of 13% (15% among films), against a bar of 10% and 69% for predicting no change", "least_change_taken_as_resolved": "17%"}}}, "density_g_per_cm3": {"mean": 7.656, "standard_error": 0.058, "cells": 6}, "youngs_modulus_gpa": {"mean": 131.717, "standard_error": 5.188, "cells": 6}, "refractive_index": {"mean": 2.096, "standard_error": 0.006, "cells": 4}, "static_dielectric_constant": {"mean": 21.025, "standard_error": 0.943, "cells": 4}, "tauc_gap_ev": {"mean": 5.383, "standard_error": 0.066, "cells": 4}, "mean_coordination": {"mean": 6.603, "standard_error": 0.063, "cells": 6}, "mean_bond_length_angstrom": {"mean": 2.208, "standard_error": 0.007, "cells": 6}, "formation_energy_ev_per_atom": {"mean": -3.744, "standard_error": 0.004, "cells": 6}, "reuss_lower_bound_on_youngs_modulus_gpa": 118.26, "neighbours": {"Hf": {"O": {"number": 6.28, "median_distance_angstrom": 2.102}}, "La": {"O": {"number": 7.737, "median_distance_angstrom": 2.502}}, "O": {"Hf": {"number": 1.714, "median_distance_angstrom": 2.102}, "La": {"number": 0.75, "median_distance_angstrom": 2.502}, "Y": {"number": 0.26, "median_distance_angstrom": 2.316}, "Zr": {"number": 0.796, "median_distance_angstrom": 2.122}}, "Y": {"O": {"number": 7.286, "median_distance_angstrom": 2.316}}, "Zr": {"O": {"number": 6.24, "median_distance_angstrom": 2.122}}}, "spectrum": {"note": "Near and below the gap it includes the defect states that so fast a quench leaves.", "photon_energy_ev": [4.4, 4.9, 5.4, 5.9, 6.4, 6.9, 7.4, 7.9, 8.4], "epsilon_2": [0.0, 0.0, 0.056, 0.422, 1.541, 3.213, 4.571, 5.281, 5.439]}, "notes_on_the_results": {"remarks": ["HSE06's highest filled and lowest empty levels at Γ, which may be a defect's, lie 5.29, 5.17, 5.21, 5.30 eV apart in the cells. It puts the six levels on each side of the gap 1.13 eV further apart, on average, than r²SCAN does.", "Tauc's line is fitted to the cells' mean r²SCAN spectrum of independent electrons, raised by that much, where α is 30,000 to 200,000 cm⁻¹. α first reaches 10,000 cm⁻¹ at 5.50 eV and 100,000 cm⁻¹ at 6.15 eV.", "The cells' own indices are 2.099, 2.112, 2.087, 2.087, and those cells' mean density is 7.609 g/cm³."]}, "run_times": ["melt and quench on the learned potential PET-MAD-S 1.6 (with VASP's single points, to correct its pressure), 6 runs (98 to 103 atoms): 4,274 to 8,257 s each on 4 vCPUs (AMD EPYC, Intel Xeon).", "r²SCAN+rVV10 relaxation in VASP, 6 runs (98 to 103 atoms): 377 to 4,743 s each on 16 vCPUs (AMD EPYC, Intel Xeon).", "r²SCAN response to a field in VASP, 4 runs (98 to 103 atoms): 2,362 to 3,726 s each on 16 vCPUs (AMD EPYC, Intel Xeon).", "r²SCAN+rVV10 force constants in VASP, 4 runs (98 to 103 atoms): 761 to 1,417 s each on 16 vCPUs (AMD EPYC, Intel Xeon).", "r²SCAN+rVV10 elastic constants in VASP, 6 runs (98 to 103 atoms): 1,256 to 1,651 s each on 16 vCPUs (AMD EPYC, Intel Xeon).", "HSE06 levels in VASP, 4 runs (98 to 103 atoms): 306 to 360 s each on 16 vCPUs (AMD EPYC, Intel Xeon).", "r²SCAN optical spectrum in VASP, 4 runs (98 to 103 atoms): 816 to 1,203 s each on 16 vCPUs (AMD EPYC, Intel Xeon)."]}